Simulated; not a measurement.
{"formula": "Ca5Sb2", "space_group": "C2/c", "property": "magnetic moments under pressure", "method": {"name": "r²SCAN+rVV10, from cells of slightly less and more volume with the shape and atoms relaxed, at 0 K", "program": "dft", "known_error": "In our tests of r²SCAN on three strongly magnetic metals, the net moment's fall with pressure was within 12% of the measured one in two of them, but three times too small in YFe₂, and in 29 crystals whose d ln m/d ln V was 1 or more, another meta-GGA found no magnetic order in half, and typically differed by a factor of two in the rest."}, "notes": ["The values leave out spin–orbit coupling."], "caution": "The crystal's structure or ground state is in some doubt; see the notes after the results.", "structure": {"cell": {"a": 16.762, "b": 6.779, "c": 8.345, "beta": 96.94}, "sites": [["Ca", "4e", 0, 0.113, 0.25], ["Ca", "8f", 0.0923, 0.3731, 0.9249], ["Ca", "8f", 0.2231, 0.0753, 0.3208], ["Sb", "8f", 0.1043, 0.1917, 0.5805]], "relaxed_in": "r²SCAN+rVV10", "starting_structure": "a guess, made by putting other elements into a known structure and scaling its cell"}, "values": {"log_moment_slope_with_log_volume": 0.0, "hydrostatic_bulk_modulus_GPa": 28.7}, "ground_state": {"method": "r²SCAN+rVV10", "program": "dft", "energy_above_hull_meV_per_atom": 85, "magnetic_order": "ferromagnetic", "kind_of_order_is_decided_in_this_method": false}, "notes_on_the_results": {"notes": ["With 2% less and more volume (steps of 0.02 in ln V), and the shape and atoms relaxed, in the same magnetic order, the pressure changes by +0.60 and −0.55 GPa, which is a bulk modulus of 28.7 GPa. Each 1% of volume changes a by 0.30%, b by 0.62% and c by 0.08%, and the angles too.", "The integral of the spin density's size, which is 0.31 μB per atom, changes by +0.02% when squeezed and by +0.03% when stretched, so d ln m/d ln V is 0.00. The net moment changes by +0.007 and −0.009 μB per formula unit.", "The remaining notes are on the crystal's structure and ground state.", "The magnetic order is undecided, since a rougher run with opposed spins, which are slight within the atomic spheres, ended near or below parallel spins and wasn't followed up. DFT often gives a metal weak moments that the real one lacks, so this one's may not be real."]}, "run_times": {"this_property": ["r²SCAN+rVV10 relaxation in a fixed cell, 7 runs (14 atoms, 216 k-points, spin-polarised): from 1.9 min (2 steps) to 3.7 min (4 steps) on 16 vCPUs (Intel Xeon), summing to 19 min."]}}